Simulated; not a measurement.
{"formula": "ErPdSi", "space_group": "Pmmn", "property": "plasma frequency and Fermi velocity", "method": {"name": "r²SCAN", "program": "Our DFT code and BoltzTraP2 26.3.1", "known_error": "In our tests on 28 metals, its plasma frequencies missed the measured ones by 13% in the median and were mostly too high, most of all in the magnets Fe and FeSn, at 1.7 and 2.6 times the measured."}, "notes": ["BoltzTraP2 interpolated the bands from 588 irreducible k-points. The sums over the Fermi surface are at 300 K, without spin–orbit coupling. The plasma frequency is Drude's, unscreened. All electrons are taken to have one mean free path λ, which isn't calculated. Correlations that make electrons heavier are left out.", "The remaining notes are on the crystal's structure and ground state.", "Er is calculated as trivalent, with its 4f electrons held in the core, so their moment and levels are left out. Its PAW file is pslibrary's, regenerated with an added f projector that was set by agreement with VASP."], "values": {"plasma_frequency_eV": 3.22, "rms_fermi_velocity_1e5_m_per_s": 5.02, "resistivity_times_mean_free_path_1e-16_ohm_m2": 25.1, "lowest_plasma_frequency_eV": 2.63, "highest_plasma_frequency_eV": 3.99, "resistivity_times_mean_free_path_along_best_axis_1e-16_ohm_m2": 17.0, "resistivity_times_mean_free_path_along_worst_axis_1e-16_ohm_m2": 41.5}, "structure": {"origin_choice": 2, "cell": {"a": 4.292, "b": 13.775, "c": 7.39}, "sites": [["Er", "2a", 0.25, 0.25, 0.1996], ["Er", "2b", 0.25, 0.75, 0.2087], ["Er", "4e", 0.25, 0.0018, 0.2893], ["Pd", "4e", 0.25, 0.1412, 0.5757], ["Pd", "4e", 0.25, 0.594, 0.9185], ["Si", "4e", 0.25, 0.1047, 0.9074], ["Si", "4e", 0.25, 0.657, 0.5915]], "relaxed_in": "r²SCAN", "starting_structure": "a calculated one from the Materials Project"}, "ground_state": {"method": "r²SCAN", "program": "our DFT code", "energy_above_hull_meV_per_atom": 0, "magnetic_order_without_4f_moments": "none"}, "notes_on_the_results": {"notes": ["The plasma frequency is 3.99 eV along a, 2.89 along b and 2.63 along c, with a root mean square of 3.22. On their own k-mesh, these sums have 0.29 states per eV and atom at the Fermi level.", "The resistivity times λ is 17.0 × 10⁻¹⁶ Ω m² along a, 27.6 along b and 41.5 along c, with a harmonic mean of 25.1."]}, "run_times": {"this_property": ["Our DFT code, r²SCAN single point with band energies, 7 runs (24 atoms, 112 k-points): from 22 s (bands at 42 k-points) to 73 s (bands at 588 k-points) on 16 vCPUs (AMD EPYC), summing to 5.2 min.", "BoltzTraP2, band interpolation and Boltzmann transport, 4 runs (24 atoms, 10 bands): from 3 s (42 irreducible k-points) to 7 s (588 irreducible k-points) on 4 vCPUs (AMD EPYC), summing to 18 s.", "Together these used 84 vCPU-minutes."]}}